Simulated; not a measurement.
{"formula": "Ag4ZrS4", "space_group": "I-42m", "property": "band gap under pressure", "method": {"name": "r²SCAN, from cells of slightly less and more volume with the shape and atoms relaxed, at 0 K", "program": "dft", "known_error": "In our tests of r²SCAN on nine mostly stiff crystals without moments, the gap's dE/d ln V was on average 1.0 eV from the measured one and its dE/dP 7 meV per GPa, though a soft crystal's error per GPa can be many times that."}, "notes": ["The remaining notes are on the crystal's structure and ground state.", "r²SCAN puts Cu's and Ag's filled d levels too high, so such a compound's gap is typically 0.6 to 1.1 eV too narrow, and can close."], "caution": "Some of these results are doubtful; see the notes after them.", "structure": {"cell": {"a": 6.127, "c": 11.105}, "sites": [["Ag", "4c", 0, 0.5, 0], ["Ag", "4e", 0, 0, 0.2829], ["Zr", "2a", 0, 0, 0], ["S", "8i", 0.2294, 0.2294, 0.1262]], "relaxed_in": "r²SCAN", "starting_structure": "a calculated one from the Alexandria database"}, "values": {"gap_slope_with_pressure_meV_per_GPa": 48.2, "gap_slope_with_log_volume_eV": -2.09, "least_direct_gap_slope_with_log_volume_eV": null, "hydrostatic_bulk_modulus_GPa": 43.4}, "ground_state": {"method": "r²SCAN", "program": "dft", "energy_above_hull_meV_per_atom": 51, "band_gap_eV": 1.6, "magnetic_order": "none"}, "notes_on_the_results": {"notes": ["With 2% less and more volume (steps of 0.02 in ln V), and the shape and atoms relaxed, the pressure changes by +0.90 and −0.84 GPa, which is a bulk modulus of 43.4 GPa. Each 1% of volume changes a by 0.09% and c by 0.82%.", "The r²SCAN gap changes by +43 meV when squeezed and by −40 meV when stretched, so dE/d ln V is −2.09 eV and dE/dP is 48.2 meV per GPa.", "The least direct gap changes by +41 meV when squeezed and by −31 meV when stretched. Those make no single slope. The squeezed side alone gives a dE/d ln V of −2.06 eV and the stretched side −1.57, and neither counts as a result."]}, "run_times": {"this_property": ["r²SCAN relaxation in a fixed cell, 7 runs (9 atoms, 200 k-points): from 41 s (2 steps) to 75 s (4 steps) on 4 vCPUs (Intel Xeon), summing to 6.1 min.", "r²SCAN single point with band energies, 3 runs (9 atoms, 75 k-points, bands at 38 k-points): 28 to 29 s each on 4 vCPUs (Intel Xeon), summing to 85 s.", "Together these used 30 vCPU-minutes."]}}